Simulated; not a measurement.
{"material": "amorphous Ge₄₉Te₅₁", "family": "selector and phase-change alloys", "design": {"base": "Te", "second": "Ge", "second_percent": 49, "third": null, "third_percent": 0, "fourth": null, "fourth_percent": 0}, "nominal_atomic_percent": {"Ge": 49.0, "Te": 51.0}, "method": "One cell of this glass, which learned potentials quenched from the melt and DFT then relaxed. One cell's values scatter about the glass's. The melts were cooled under a load, which was chosen to bring six trial glasses near their measured densities. So fast a quench leaves more disorder than a real glass has, and the composition may really crystallise or unmix. VASP then calculated the cells in r²SCAN+rVV10 at one k-point, without spin. A cell counts as relaxed if no force is over 0.15 eV/Å. A learned potential proposes how the ions follow a strain or a field, and directions in which it slides are pinned. That can leave one cell's modulus a fifth too high. The moduli are Voigt's averages, an upper bound. Neighbours are counted within 0.4 Å of the sum of their covalent radii but not across four-membered rings, and their means are over the atoms. The mean bond length averages each kind of bond's median. The formation energy is from the elements' crystals and molecules, whose runs had their own cutoff and k-meshes, with no correction. The electrons' responses are plain r²SCAN's. The spectrum is of independent electrons on a finer mesh, with the empty bands raised by HSE06's shift. Tauc's line is fitted where α is 100,000 to 400,000 per cm. The index is at 1550 nm, from that spectrum alone. The index leaves out the defects' absorption, below the Tauc gap or under 0.25 eV in r²SCAN. A nearly gapless cell's index can be a fifth from the others'.", "check_against_measurements": {"summary": "Against measurements on chalcogenide films and glasses, this method's mean error, and its root-mean-square error in a change, were: density 3% low and 4% (32 cases, and 1 with no value); Young's modulus 14% low and 20% (32 cases); index 7% high and 11% (18 cases); dielectric constant κ 4% high and 24% (8 cases, and 2 with no value); Tauc gap 22% low and 29% (27 cases). Over amorphous materials of all sorts, they were 1% high and 2% for 50 bond lengths, and 1% high and 13% for 53 coordination numbers. Between like materials the Tauc gap did no better than predicting no change. There were too few cases to judge dielectric constant κ. No formation energy or thermal conductivity was compared.", "properties": {"density": {"bar": "met", "least_change_taken_as_resolved": "10%"}, "Young's modulus": {"bar": "missed, with an error in a change of 20%, against a bar of 13% and 44% for predicting no change", "least_change_taken_as_resolved": "22%"}, "refractive index": {"bar": "missed, with an error in a change of 11%, against a bar of 3.5% and 22% for predicting no change", "least_change_taken_as_resolved": "13%"}, "mean bond length": {"bar": "missed, with an error in a change of 2.7% among films, against a bar of 2% and 22% for predicting no change", "least_change_taken_as_resolved": "4%"}, "mean coordination number": {"bar": "missed, with an error in a change of 13% (15% among films), against a bar of 10% and 69% for predicting no change", "least_change_taken_as_resolved": "17%"}}, "failed": {"Tauc gap, between like materials": "an error in a change of 29%, against a bar of 9% and 24% for predicting no change"}}, "atoms_in_the_cell": {"Ge": 49, "Te": 51}, "density_g_per_cm3": 5.61, "youngs_modulus_gpa": 32.239, "mean_coordination": 3.0, "mean_bond_length_angstrom": 2.735, "formation_energy_ev_per_atom": 0.066, "bulk_modulus_gpa": 23.656, "shear_modulus_gpa": 12.664, "failures": [], "structure_from_the_learned_potential": {"cubic_cell_side_angstrom": 14.271, "positions_angstrom": {"Ge": [[6.347, 1.067, 2.724], [13.699, 10.226, 8.237], [13.604, 7.132, 11.964], [7.819, 9.271, 5.868], [6.605, 6.567, 3.195], [10.099, 6.077, 7.788], [7.558, 7.459, 13.938], [13.905, 3.791, 13.625], [2.664, 3.057, 3.876], [8.693, 11.807, 8.649], [0.294, 12.305, 7.0], [5.761, 5.334, 7.202], [7.037, 14.056, 11.437], [3.384, 8.509, 2.124], [10.206, 0.565, 1.93], [3.189, 14.055, 4.37], [2.63, 3.086, 10.812], [0.998, 13.713, 2.809], [12.664, 9.656, 10.486], [3.699, 7.252, 9.762], [0.367, 10.244, 3.77], [14.077, 0.365, 0.822], [8.467, 3.126, 6.343], [14.145, 10.566, 14.178], [7.534, 10.237, 2.315], [6.879, 11.217, 12.941], [7.226, 4.976, 13.893], [7.398, 1.884, 12.826], [12.243, 1.12, 5.614], [4.087, 12.706, 8.463], [13.23, 3.353, 3.913], [0.455, 5.201, 8.872], [2.618, 8.792, 6.311], [7.29, 13.437, 5.572], [12.877, 3.332, 11.314], [6.451, 2.502, 4.828], [7.026, 11.067, 10.474], [10.702, 0.888, 8.932], [12.163, 6.384, 6.134], [8.074, 1.596, 0.993], [11.127, 12.444, 2.089], [8.491, 5.075, 9.824], [13.928, 13.432, 11.185], [13.597, 6.844, 2.011], [10.893, 10.255, 13.204], [7.918, 8.736, 10.265], [3.538, 7.013, 13.108], [10.678, 8.763, 4.128], [3.393, 12.954, 11.935]], "Te": [[4.415, 6.053, 1.339], [4.697, 4.564, 4.709], [13.034, 12.908, 3.995], [8.262, 5.793, 5.744], [12.48, 12.885, 14.039], [1.443, 8.103, 0.139], [2.637, 11.336, 5.715], [11.278, 1.218, 11.438], [8.964, 11.714, 0.125], [1.86, 11.513, 1.568], [5.267, 3.396, 13.126], [11.575, 5.573, 3.655], [9.786, 1.278, 4.404], [12.211, 2.232, 1.291], [0.995, 4.235, 2.288], [9.347, 11.057, 4.347], [11.258, 3.019, 7.593], [5.15, 0.76, 6.321], [6.05, 12.768, 3.247], [12.385, 9.368, 2.115], [1.164, 8.22, 8.432], [6.463, 11.312, 7.024], [5.615, 9.205, 14.054], [12.088, 5.649, 10.193], [4.689, 0.515, 10.329], [0.269, 2.514, 9.446], [9.764, 8.704, 8.373], [1.697, 7.638, 4.094], [1.553, 1.631, 5.708], [4.4, 10.72, 10.37], [4.884, 8.02, 7.423], [1.206, 0.867, 12.934], [8.182, 0.196, 8.824], [3.782, 1.421, 2.073], [1.539, 5.182, 12.205], [12.753, 9.056, 5.957], [8.349, 4.064, 1.833], [5.386, 13.174, 13.817], [0.09, 5.022, 6.213], [8.845, 7.718, 1.93], [10.885, 11.628, 10.886], [6.93, 3.27, 8.706], [0.67, 10.864, 11.563], [3.296, 4.755, 8.704], [5.661, 8.981, 4.093], [11.794, 13.293, 7.522], [9.515, 8.017, 12.248], [12.216, 5.971, 14.037], [1.529, 13.547, 8.988], [9.099, 3.923, 12.265], [6.393, 6.634, 10.639]]}}, "structure_relaxed_by_dft": {"cubic_cell_side_angstrom": 14.39, "positions_angstrom": {"Ge": [[6.364, 0.958, 2.697], [13.877, 10.396, 8.298], [13.726, 7.27, 12.345], [7.847, 9.298, 5.945], [6.728, 6.511, 3.283], [10.273, 6.12, 7.985], [7.589, 7.503, 14.061], [13.953, 3.787, 13.684], [2.71, 3.081, 3.829], [8.762, 11.917, 8.746], [0.355, 12.462, 6.99], [5.901, 5.427, 7.122], [7.139, 14.126, 11.466], [3.43, 8.573, 2.184], [10.265, 0.494, 1.937], [3.253, 14.201, 4.335], [2.591, 3.102, 10.937], [1.013, 13.806, 2.811], [12.822, 9.787, 10.58], [3.747, 7.283, 9.913], [0.353, 10.301, 3.81], [14.178, 0.42, 0.831], [8.618, 3.349, 6.168], [14.211, 10.646, 14.171], [7.585, 10.283, 2.341], [6.869, 11.247, 13.092], [7.3, 4.982, 14.046], [7.446, 1.87, 12.919], [12.388, 0.95, 5.627], [4.134, 12.854, 8.588], [13.422, 3.354, 4.011], [0.616, 5.336, 8.933], [2.751, 8.906, 6.366], [7.353, 13.443, 5.602], [12.889, 3.495, 11.347], [6.521, 2.402, 4.816], [7.056, 11.184, 10.609], [10.732, 0.914, 8.959], [12.374, 6.426, 6.282], [8.118, 1.544, 0.995], [11.249, 12.465, 2.091], [8.511, 5.169, 9.932], [14.085, 13.668, 11.202], [13.706, 6.855, 2.078], [10.948, 10.3, 13.327], [7.91, 8.804, 10.343], [3.572, 7.0, 13.232], [10.803, 8.774, 4.105], [3.4, 13.078, 12.008]], "Te": [[4.451, 6.126, 1.363], [4.795, 4.474, 4.72], [13.116, 13.033, 4.005], [8.4, 6.088, 5.782], [12.602, 13.013, 14.171], [1.473, 8.16, 0.11], [2.682, 11.501, 5.775], [11.313, 1.341, 11.471], [8.979, 11.784, 0.143], [1.748, 11.563, 1.54], [5.323, 3.434, 13.24], [11.733, 5.625, 3.767], [9.9, 1.172, 4.464], [12.248, 2.25, 1.307], [0.975, 4.213, 2.243], [9.378, 11.058, 4.365], [11.184, 3.055, 7.563], [5.215, 0.722, 6.384], [5.981, 12.79, 3.346], [12.527, 9.436, 2.129], [1.274, 8.454, 8.502], [6.496, 11.379, 7.144], [5.585, 9.214, 14.207], [12.193, 5.905, 10.366], [4.762, 0.526, 10.433], [0.214, 2.661, 9.515], [9.76, 8.794, 8.419], [1.701, 7.756, 4.155], [1.604, 1.681, 5.704], [4.409, 10.826, 10.501], [5.011, 8.096, 7.609], [1.21, 0.942, 13.044], [8.191, 0.199, 8.88], [3.831, 1.412, 2.008], [1.512, 5.267, 12.289], [12.763, 9.144, 6.083], [8.429, 4.024, 1.86], [5.327, 13.171, 13.93], [0.218, 5.073, 6.259], [8.93, 7.745, 1.919], [10.972, 11.723, 11.018], [7.08, 3.349, 8.562], [0.716, 11.085, 11.58], [3.416, 4.752, 8.836], [5.687, 8.93, 4.118], [11.884, 13.389, 7.623], [9.529, 8.097, 12.313], [12.248, 5.985, 14.253], [1.56, 13.784, 9.022], [9.162, 3.916, 12.415], [6.386, 6.691, 10.878]]}}, "run_times": ["melt and quench on a learned NEP in LAMMPS, and an anneal on PET-MAD-S 1.6, 6 runs (100 atoms): 895 to 1,823 s each on 4 vCPUs (AMD EPYC).", "r²SCAN+rVV10 relaxation in VASP, 5 runs (100 atoms): 539 to 1,268 s each on 16 vCPUs (AMD EPYC, Intel Xeon).", "r²SCAN response to a field in VASP, 2 runs (100 atoms): 1,639 to 1,883 s each on 16 vCPUs (Intel Xeon).", "r²SCAN+rVV10 force constants in VASP, 2 runs (100 atoms): 369 to 578 s each on 16 vCPUs (AMD EPYC, Intel Xeon).", "r²SCAN+rVV10 elastic constants in VASP, 5 runs (100 atoms): 666 to 1,557 s each on 16 vCPUs (AMD EPYC, Intel Xeon).", "HSE06 levels in VASP, 4 runs (100 atoms): 142 to 271 s each on 16 vCPUs (AMD EPYC, Intel Xeon).", "r²SCAN optical spectrum in VASP, 4 runs (100 atoms): 361 to 577 s each on 16 vCPUs (AMD EPYC, Intel Xeon).", "r²SCAN response to a field in VASP, with no result, 2 runs: 49 to 136 s each on 16 vCPUs (AMD EPYC, Intel Xeon)."]}